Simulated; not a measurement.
{"formula": "Ca2Mg3Au2", "space_group": "C2/m", "property": "optical response and colour of a metal", "method": {"name": "r²SCAN", "program": "dft", "known_error": "In our tests on 21 metals, its reflectance near 633 nm missed the measured one by 4 percentage points in the median, but by 19 to 28 in copper, TiN and AuAl₂, and in an earlier test by 38 in VN."}, "notes": ["The spectrum is that of independent particles, without local fields or spin–orbit coupling. The free electrons' damping isn't calculated, but taken as 0.1 eV. The transitions between bands are smeared by 0.1 eV, and their lifetimes, which would smooth peaks and dips, are left out.", "A reflectance is a flat surface's at normal incidence, and the colour is that of its mirror reflection in daylight. They and ε are means over polarisations. The film is free-standing and has that mean ε, and the sunlight is AM1.5G. The sphere is far smaller than the wavelength, and a value for a range is a mean over photon energy.", "r²SCAN puts the filled d bands of Au too high, so any transitions from them begin too low, in a true metal by some tenths of an eV.", "The lowest plasmon is taken as the first energy at which ε₁ rises through zero with an ε₂ under 2, or under 5 if that zero is sharp. The strongest peak of energy loss can lie far higher. Over 8 eV ε₁ often grazes zero, so the plasmon can be many eV wide, and another zero could have counted. Its energy hasn't been tested against measurement."], "structure": {"cell": {"a": 10.799, "b": 4.368, "c": 7.709, "beta": 113.72}, "sites": [["Ca", "4i", 0.3576, 0, 0.2109], ["Mg", "2a", 0, 0, 0], ["Mg", "4i", 0.1371, 0, 0.4385], ["Au", "4i", 0.3525, 0, 0.7901]], "relaxed_in": "r²SCAN", "starting_structure": "a calculated one from the Alexandria database"}, "values": {"unscreened_plasma_energy_of_free_electrons_eV": 4.67, "least_unscreened_plasma_energy_over_polarisations_eV": 3.72, "polarisation_of_plasmon_and_onset": "in the direction in which the crystal conducts best", "lowest_plasmon_eV": 8.99, "interband_onset_eV": null, "reflectance_percent": {"450 nm": 70, "550 nm": 73, "633 nm": 74, "650 nm": 74}, "permittivity_at_633_nm": {"ε1": -14, "ε2": 12}, "interband_ε2": {"0.5 eV": 76, "0.75 eV": 70, "1 eV": 44, "1.25 eV": 25, "1.5 eV": 17, "2 eV": 11, "3 eV": 4.1, "5 eV": 3.9}, "plasmonic_quality_−ε1/ε2_at_633_nm": 1.2, "colour_CIELAB": {"L*": 88, "a*": -1, "b*": 2, "C*": 3}, "sunlight_absorbed_by_an_opaque_piece_percent": 25, "daylight_through_a_10_nm_film_percent": 35, "width_of_hyperbolic_range_eV": 0.0, "absorption_of_a_small_sphere_in_water_um2_per_um3": {"400 to 700 nm": 25, "700 to 1350 nm": 3.8}, "mean_interband_ε2_from_800_to_2500_nm": 45}, "ground_state": {"method": "r²SCAN", "program": "dft", "energy_above_hull_meV_per_atom": 15, "magnetic_order": "none"}, "notes_on_the_results": {"notes": ["The free electrons' plasma energy is 4.67 eV (5.6 along b, 4.5 at 49° from c and 3.7 at 25° from a). The plasmon is given for light polarised in the direction in which the crystal conducts best. That polarisation's ε₁ first rises through zero at 4.45 eV, but with an ε₂ of 2.5 that is too damped to count as a plasmon. With such a loss a zero counts only if its width is under a fifth of its energy, and this one's width is 2.42 eV. The lowest zero that is sharp, or has little loss, is the plasmon at 8.99 eV.", "Up to 8 eV, the mean ε₂ of the transitions between bands has a local peak of 3.8 at 5.1 eV. For light polarised in the direction in which the crystal conducts best, the ε₂ of the transitions between bands is already over 1 at 0.3 eV, the lowest energy that is looked at, so no onset is given. A clear window, in which it stays under 1 just above the plasmon, is looked for only where the plasmon lies under 5 eV.", "At 633 nm, by axis, ε is −17 + 9.6i along b, −16 + 13i at 48° from c and −10 + 12i at 24° from a. Depending on the polarisation, the reflectance runs from 67 to 80%, a contrast of 13 points.", "Between 0.5 and 5 eV, a small sphere of it in water absorbs with its most prominent peak at 3.72 eV, where its cross-section for each volume is 177 μm² per μm³ and ε is −3.1 + 1.8i for the polarisation that absorbs most. The sphere's plasmon needs ε₁ near −3.5 and a small ε₂.", "From 4.45 eV to 5.77 eV, ε₁ is negative for one polarisation and positive for another. But to count as hyperbolic it has to be larger in size than ε₂ in both, and no such range is 0.05 eV wide. Within that stretch it comes nearest at 5.10 eV, where ε is −1.3 + 4.1i nearly perpendicular to the ab plane and 1.2 + 3.8i at 9° from a."]}, "run_times": {"this_property": ["r²SCAN single point with independent-particle optics (7 atoms, 400 k-points, 200-point k-mesh for the optics, 103 bands, k·p interpolation between the k-points): 94 s on 4 vCPUs (AMD EPYC)."]}}